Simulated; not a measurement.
{"formula": "CuAl3As2Se2", "space_group": "P-4m2", "property": "band gap", "method": {"name": "HSE06, without phonons or spin–orbit coupling, but for the values that name the coupling", "program": "dft", "known_error": "In our tests on 80 compounds of Cu or Ag, HSE06 missed the measured gap by 0.35 eV on average, and was usually too narrow."}, "values": {"band_gap_eV": 2.03, "gap_type": "direct", "valence_top_at": "Γ", "conduction_bottom_at": "Γ", "least_direct_gap_eV": 2.03, "band_gap_with_spin_orbit_eV": 2.01}, "structure": {"cell": {"a": 3.973, "c": 11.272}, "sites": [["Cu", "1a", 0, 0, 0], ["Al", "1d", 0, 0, 0.5], ["Al", "2f", 0.5, 0.5, 0.247], ["As", "2g", 0, 0.5, 0.3728], ["Se", "2g", 0, 0.5, 0.8779]], "relaxed_in": "r²SCAN", "starting_structure": "a calculated one, made by putting other elements into a structure from the Materials Project or the Crystallography Open Database and relaxing it with the learned potential PET-OMat"}, "ground_state": {"method": "r²SCAN", "program": "dft", "energy_above_hull_meV_per_atom": 10, "band_gap_eV": 1.39, "magnetic_order": "none"}, "notes_on_the_results": {"notes": ["The gap with spin–orbit coupling is HSE06's, less the 0.02 eV that the coupling takes from the gap in r²SCAN on this structure."]}, "run_times": {"this_property": ["HSE06 single point with band energies (8 atoms, 147 k-points, bands at 3 k-points): 77 s on 16 vCPUs (Intel Xeon).", "r²SCAN+SOC single point with band energies (8 atoms, 50 k-points, with a search for the band edges): 53 s on 16 vCPUs (AMD EPYC).", "Together these used 35 vCPU-minutes.", "Of these, the runs added for a study of the band edges with spin–orbit coupling used 14 vCPU-minutes."]}}